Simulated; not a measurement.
{"formula": "BiIn2Se4", "space_group": "P4/nnc", "property": "point defect", "of": {"defect": "I on Se's site"}, "method": {"name": "DD-RSH-CAM supercell at one k-point, with the atoms held where r²SCAN+rVV10 left them after a search in PBEsol, and corrected for its size", "program": "VASP 6.6.1, with our DFT code for the band gap and the permittivities, and pydefect 0.10.1 for the correction", "known_error": "Seventeen donors' levels were 0.19 eV from measured ones on average, but the six deeper than 0.1 eV were 0.4 off and the worst 1.7."}, "notes": ["Charges from +1 to −1 were calculated, in a supercell of 56 atoms whose images lie 11.1 Å apart. There, at one mean-value k-point, away from Γ, VASP relaxed twelve defect structures with PBEsol, and then, with r²SCAN+rVV10, the best at each charge that the defect held. A relaxation stops, often at its first step in the second functional, once it is predicted to gain under 4 meV more in the first or 8 meV in the second, and that gain is counted. One that runs out of steps may have up to 50 meV left. The size correction (after Kumagai and Oba) uses a static permittivity of 10.6 to 19.8 by axis.", "VASP then ran DD-RSH-CAM on four of the defect's structures and on the perfect cell, with the atoms held. Those are the states that were stable in r²SCAN or might become so, and the hybrid hasn't tested any other charge. The valence-band top is the perfect cell's highest level, moved by r²SCAN's step from its k-point to the true top, and the gap of 2.5 eV is DD-RSH-CAM's by our DFT code. These values leave out spin–orbit coupling, which narrows the ground state's gap by 0.46 eV. DD-RSH-CAM's share of exact exchange falls from 100% at short range to 13% at long range, which is the inverse of the crystal's electronic permittivity, and is half way between at 0.4 Å.", "Only the nearest neighbours are listed, so longer bonds may be left out.", "The remaining notes are on the crystal's structure and ground state.", "Without spin–orbit coupling, the gap in r²SCAN+rVV10 of a compound of Pb, Bi or Po can be far wider than the real one, as it is in PbTe and Bi₂Te₃.", "With spin–orbit coupling a gap in r²SCAN+rVV10 is usually too narrow, so it needn't be nearer the real one than the gap without."], "caution": "The crystal's structure or ground state is in some doubt; see the notes after the results.", "values": {"host_band_gap_eV": 2.52, "stable_charges": [1, -1], "transition_levels": [{"charges": "+1/-1", "above_valence_band_eV": 2.07, "below_conduction_band_eV": 0.45}]}, "structure": {"origin_choice": 2, "cell": {"a": 7.837, "c": 13.611}, "sites": [["Bi", "4e", 0.25, 0.25, 0.1322], ["In", "4c", 0.25, 0.75, 0.75], ["In", "4d", 0.25, 0.75, 0], ["Se", "16k", 0.064, 0.5789, 0.1257]], "relaxed_in": "r²SCAN+rVV10", "starting_structure": "a guess, made by putting other elements into another crystal's structure, and relaxing or resizing it with learned potentials"}, "ground_state": {"method": "r²SCAN+rVV10", "program": "our DFT code", "energy_above_hull_meV_per_atom": 0, "magnetic_order": "none"}, "notes_on_the_results": {"notes": ["As the Fermi level rises through the gap, the defect's charge goes from +1 to −1. (+1/−1) lies 2.07 eV above the valence-band top and 0.45 eV below the conduction-band bottom. It takes more than one electron at once (negative U), and there the charge 0 lies 0.17 eV higher.", "Counting from the valence-band top, the study from r²SCAN+rVV10's energies, in HSE06's gap of 2.3 eV, has (+1/−1) at 1.84 eV. That puts (+1/−1) 0.46 eV below HSE06's conduction-band bottom.", "At a charge of +1, it has 2 In at 2.92 Å and 1 Bi at 3.34 Å, where Se had 2 In at 2.61 Å and 1 Bi at 2.96 Å. At a charge of −1, it has 2 In at 2.84 to 3.24 Å and 1 Se at 3.41 Å, where Se had 2 In at 2.61 Å and 1 Bi at 2.96 Å (of which 1 Bi is now 3.47 Å away), and lies 1.0 Å off the site, and one In atom has moved 0.8 Å off its site.", "The remaining notes are on the crystal's structure and ground state.", "The ground state's band edges weren't searched for again with spin–orbit coupling, so its gap with that may be too wide."]}, "run_times": {"this_property": ["Our DFT code, r²SCAN DFPT permittivity and Born charges with their ground state (28 atoms, 16 k-points, further k-points of its own for the field's response): 43 s on 16 vCPUs (AMD EPYC).", "Our DFT code, RPA@r²SCAN dielectric matrix at one q-point with its ground state (28 atoms, 1 k-point, 3,487 empty bands, 100 eV screening cutoff): 2.5 min on 16 vCPUs (AMD EPYC).", "Our DFT code, DD-RSH-CAM single point (28 atoms, 18 k-points): 4.0 min on 32 vCPUs (Intel Xeon).", "Our DFT code, DD-RSH-CAM's screened stand-in single point with band energies (28 atoms, 18 k-points, bands at 2 k-points): 4.4 min on 32 vCPUs (AMD EPYC).", "Our DFT code, r²SCAN single point (28 atoms, 18 k-points): 26 s on 4 vCPUs (AMD EPYC).", "Our DFT code, r²SCAN single point (28 atoms, 75 k-points): 13 s on 16 vCPUs (AMD EPYC).", "Our DFT code, r²SCAN single point with band energies, 3 runs (28 atoms, 18 k-points): from 14 s (bands at 16 k-points) to 36 s (bands at 17 k-points) on 16 vCPUs (AMD EPYC), summing to 68 s.", "Our DFT code, HSE06 single point with band energies (28 atoms, 18 k-points, bands at 2 k-points): 4.2 min on 32 vCPUs (AMD EPYC).", "Our DFT code, r²SCAN single point with band energies (28 atoms, 32 k-points, bands at 4 k-points): 14 s on 16 vCPUs (AMD EPYC).", "Our DFT code, r²SCAN DFPT Γ-point phonons, permittivity and Born charges with their ground state (28 atoms, 16 k-points, further k-points of its own for the field's response): 2.0 min on 16 vCPUs (AMD EPYC).", "pydefect, finite-size charge corrections, 31 runs: 2 to 4 s each on 4 vCPUs, summing to 89 s.", "Its runs, timed or not, include those on the perfect crystal, and the semilocal search for the defect's structures."]}}